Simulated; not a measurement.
{"formula": "WNi2Rh3", "space_group": "Cmmm", "property": "optical response and colour of a metal", "method": {"name": "r²SCAN", "program": "dft", "known_error": "In our tests on 21 metals, its reflectance near 633 nm missed the measured one by 4 percentage points in the median, but by 19 to 28 in copper, TiN and AuAl₂, and in an earlier test by 38 in VN."}, "notes": ["The spectrum is that of independent particles, without local fields or spin–orbit coupling. The free electrons' damping isn't calculated, but taken as 0.1 eV. The transitions between bands are smeared by 0.1 eV, and their lifetimes, which would smooth peaks and dips, are left out.", "A reflectance is a flat surface's at normal incidence, and the colour is that of its mirror reflection in daylight. They and ε are means over polarisations. The film is free-standing and has that mean ε, and the sunlight is AM1.5G. The sphere is far smaller than the wavelength, and a value for a range is a mean over photon energy. The dip is the lowest clear local minimum from 390 to 750 nm, and its place is only rough.", "These are the figures of the magnetic order that is given, and can change much with that order. The plasma energy and colour can be far off if the moments are false.", "The lowest plasmon is taken as the first energy at which ε₁ rises through zero with an ε₂ under 2, or under 5 if that zero is sharp.", "The remaining notes are on the crystal's structure and ground state.", "r²SCAN can give a metal moments that are too large, or that the real one lacks, and can choose the wrong order."], "structure": {"cell": {"a": 3.819, "b": 11.247, "c": 3.647}, "sites": [["W", "2a", 0, 0, 0], ["Ni", "4i", 0, 0.3382, 0], ["Rh", "2c", 0.5, 0, 0.5], ["Rh", "4j", 0, 0.168, 0.5]], "relaxed_in": "r²SCAN", "starting_structure": "a calculated one from the Alexandria database"}, "values": {"unscreened_plasma_energy_of_free_electrons_eV": 4.68, "least_unscreened_plasma_energy_over_polarisations_eV": 4.16, "polarisation_of_plasmon_and_onset": "along a", "lowest_plasmon_eV": null, "interband_onset_eV": null, "reflectance_percent": {"450 nm": 66, "550 nm": 66, "633 nm": 67, "650 nm": 67}, "permittivity_at_633_nm": {"ε1": -6.1, "ε2": 41}, "dip_in_reflectance": {"wavelength_nm": 490, "reflectance_percent": 65}, "interband_ε2": {"0.5 eV": 80, "0.75 eV": 74, "1 eV": 63, "1.25 eV": 55, "1.5 eV": 52, "2 eV": 39, "3 eV": 27, "5 eV": 7.4}, "plasmonic_quality_−ε1/ε2_at_633_nm": 0.15, "colour_CIELAB": {"L*": 85, "a*": 1, "b*": 0, "C*": 1}, "sunlight_absorbed_by_an_opaque_piece_percent": 32, "daylight_through_a_10_nm_film_percent": 10, "width_of_hyperbolic_range_eV": 0.0, "absorption_of_a_small_sphere_in_water_um2_per_um3": {"400 to 700 nm": 7.9, "700 to 1350 nm": 2.7}, "mean_interband_ε2_from_800_to_2500_nm": 63}, "ground_state": {"method": "r²SCAN", "program": "dft", "energy_above_hull_meV_per_atom": 68, "magnetic_order": "ferromagnetic"}, "notes_on_the_results": {"notes": ["The free electrons' plasma energy is 4.68 eV (5.2 along a, 4.2 along b and 4.6 along c). The plasmon is given for light polarised along a, where the crystal conducts best. That polarisation's ε₁ first rises through zero at 1.25 eV, but with an ε₂ of 55 that is too damped to count as a plasmon. That polarisation has no plasmon up to 24 eV.", "For light polarised along a, the ε₂ of the transitions between bands is already over 1 at 0.3 eV, the lowest energy that is looked at, so no onset is given.", "At 633 nm, depending on the polarisation, it reflects 67% along a, 68% along b and 65% along c, a contrast of 3 points.", "The absorption of a small sphere of it in water has no strong, clear peak between 0.5 and 5 eV, but rises to 62 μm² per μm³ by 5 eV. The sphere's plasmon needs ε₁ near −3.5 and a small ε₂.", "From 0.78 eV to 1.24 eV, ε₁ is negative for one polarisation and positive for another, and that is the widest of several such stretches. But to count as hyperbolic it has to be larger in size than ε₂ in both, and no such range is 0.05 eV wide. Within that stretch it comes nearest at 0.92 eV, where ε is −6.4 + 67i along a, −1.9 + 69i along b and 4.4 + 69i along c."]}, "run_times": {"this_property": ["r²SCAN single point with independent-particle optics (6 atoms, 1,080 k-points, 540-point k-mesh for the optics, 109 bands, k·p interpolation between the k-points, spin-polarised): 4.3 min on 4 vCPUs (Intel Xeon)."]}}